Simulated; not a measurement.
{"formula": "Sr2ZnAsP", "space_group": "Cmc2_1", "property": "phonon spectrum", "method": {"name": "harmonic phonons by finite displacements in r²SCAN+rVV10", "program": "The DFT code for the forces and phonopy 4.13 for the interpolation, with our own scripts for the force constants and sums", "known_error": "In our tests of r²SCAN on insulators without moments, the highest optical frequency at Γ, without any longitudinal shift, was typically 1.3% from the measured one (91 crystals) and the entropy at 298 K 1.2% (62), with nine in ten within about 6 and 4%, but one soft polar mode was 30% too low."}, "notes": ["The force constants are from frozen waves at 6 distinct wavevectors, on a superlattice that is at least 8 Å across.", "The LO–TO splitting is from Born charges and ε∞ found by perturbation theory with r²SCAN.", "The optical frequencies at Γ are without the shift of the longitudinal modes.", "On a superlattice under 10 Å across the displacements may be off by 5% or more, since it has few of the long waves on which they rest.", "The sums over the modes are given whether or not the crystal survives to each temperature, and leave out anharmonicity and thermal expansion.", "An instability between the calculated wavevectors could be missed, as could a weak one to a uniform strain.", "The Debye temperature is that of a Debye spectrum with the same mean frequency, and can lie far from the usual one, which rests on the sound waves.", "The dispersion's lines are in the reciprocal axes of the conventional cell, and run from Γ up to the wave that doubles the primitive cell. A point with * is interpolated, which is least sure for the lowest branches, and can make a real mode imaginary. At ζ = 0 the longitudinal modes have their shift for that direction. On a superlattice under 10 Å across, a low mode with * can be off by half or more, as one was in our test of HfVGe.", "Wavevectors q are in the reciprocal axes of the conventional cell. After ≡ comes the shortest equivalent one."], "caution": "The crystal's structure or ground state is in some doubt; see the notes after the results.", "values": {"has_imaginary_modes": false, "highest_frequency_cm-1": 279, "optical_frequencies_at_gamma_cm-1": [58, 66, 79, 89, 91, 96, 102, 107, 109, 124, 127, 128, 143, 145, 166, 167, 176, 185, 191, 194, 194, 220, 223, 228, 228, 234, 266], "highest_longitudinal_frequency_at_gamma_cm-1": 278, "frequencies_at_zone_boundary_cm-1": {"q = (1, 0, 1/2) ≡ (0, 1, 1/2)": [37, 37, 60, 60, 65, 65, 92, 92, 95, 95, 118, 118, 127, 127, 134, 134, 143, 143, 174, 174, 194, 194, 196, 196, 222, 222, 231, 231, 269, 269], "q = (1, 0, 0) ≡ (0, 1, 0)": [38, 50, 51, 51, 61, 77, 84, 87, 97, 101, 105, 110, 119, 127, 127, 138, 152, 170, 174, 179, 189, 193, 194, 200, 227, 228, 233, 234, 248, 266], "q = (0, 0, 1/2)": [40, 40, 50, 50, 59, 59, 91, 91, 97, 97, 114, 114, 126, 126, 128, 128, 156, 156, 179, 179, 192, 192, 194, 194, 217, 217, 231, 231, 269, 269], "q = (1/2, 1/2, 0)": [41, 75, 80, 81, 87, 88, 96, 103, 107, 108, 115, 120, 126, 140, 141, 144, 152, 161, 167, 177, 182, 185, 199, 203, 205, 206, 221, 256, 265, 277], "q = (1/2, 1/2, 1/2)": [51, 51, 61, 61, 95, 95, 102, 102, 104, 104, 124, 124, 129, 129, 150, 150, 161, 161, 176, 176, 186, 186, 198, 198, 203, 203, 241, 241, 270, 270]}, "dispersion_cm-1": {"(ζ, 0, 0)": {"ζ = 0": [0, 0, 0, 58, 66, 79, 89, 91, 96, 102, 107, 109, 124, 129, 130, 143, 145, 166, 167, 176, 185, 191, 194, 205, 220, 223, 228, 228, 266, 278], "ζ = 1/2*": [40, 79, 80, 82, 83, 90, 93, 105, 108, 109, 117, 119, 126, 140, 142, 142, 154, 160, 166, 179, 182, 185, 200, 201, 205, 207, 221, 256, 265, 277], "ζ = 1": [38, 50, 51, 51, 61, 77, 84, 87, 97, 101, 105, 110, 119, 127, 127, 138, 152, 170, 174, 179, 189, 193, 194, 200, 227, 228, 233, 234, 248, 266]}, "(0, ζ, 0)": {"ζ = 0": [0, 0, 0, 58, 70, 79, 89, 91, 96, 102, 107, 109, 125, 127, 129, 143, 156, 166, 168, 181, 191, 194, 194, 204, 223, 228, 228, 234, 249, 267], "ζ = 1/2*": [24, 30, 32, 62, 66, 75, 85, 90, 95, 102, 107, 115, 119, 127, 128, 139, 154, 167, 173, 179, 191, 193, 194, 201, 227, 228, 228, 234, 249, 267], "ζ = 1": [38, 50, 51, 51, 61, 77, 84, 87, 97, 101, 105, 110, 119, 127, 127, 138, 152, 170, 174, 179, 189, 193, 194, 200, 227, 228, 233, 234, 248, 266]}, "(0, 0, ζ)": {"ζ = 0": [0, 0, 0, 65, 66, 79, 89, 91, 96, 102, 108, 109, 124, 127, 129, 144, 145, 167, 176, 179, 185, 192, 194, 194, 220, 223, 228, 234, 266, 272], "ζ = 1/4*": [26, 33, 36, 57, 61, 74, 81, 93, 98, 99, 101, 116, 127, 127, 127, 145, 149, 159, 178, 179, 188, 193, 194, 194, 219, 220, 229, 233, 267, 271], "ζ = 1/2": [40, 40, 50, 50, 59, 59, 91, 91, 97, 97, 114, 114, 126, 126, 128, 128, 156, 156, 179, 179, 192, 192, 194, 194, 217, 217, 231, 231, 269, 269]}}, "density_of_states": {"bin_width_cm-1": 20, "percent_of_modes": [0, 2, 7, 6, 12, 11, 11, 9, 8, 11, 8, 5, 4, 5]}, "mean_frequency_cm-1": 147, "mean_frequency_by_element_cm-1": {"Sr": 120, "Zn": 124, "As": 148, "P": 223}, "debye_temperature_of_the_mean_frequency_K": 282, "widest_gap_cm-1": 0, "zero_point_energy_meV_per_atom": 27.3, "vibrational_free_energy_meV_per_atom": {"50 K": 27, "100 K": 22, "200 K": 0, "298 K": -33, "600 K": -178, "1000 K": -430}, "vibrational_entropy_J_per_K_mol_atoms": {"50 K": 4.7, "100 K": 13.7, "200 K": 27.7, "298 K": 37.0, "600 K": 53.9, "1000 K": 66.6}, "isochoric_heat_capacity_J_per_K_mol_atoms": {"50 K": 8.7, "100 K": 17.2, "200 K": 22.5, "298 K": 23.8, "600 K": 24.6, "1000 K": 24.8}, "isochoric_specific_heat_at_298_K_J_per_g_K": 0.343, "mean_on_site_force_constant_N_per_m": {"Sr": 85, "Zn": 71, "As": 108, "P": 96}, "rms_displacement_along_one_axis_at_298_K_Å": {"Sr": 0.105, "Zn": 0.131, "As": 0.099, "P": 0.097}, "rms_displacement_along_one_axis_at_0_K_Å": {"Sr": 0.044, "Zn": 0.052, "As": 0.043, "P": 0.053}, "rms_displacement_by_axis_at_298_K_Å": {"Sr": {"a": 0.099, "b": 0.106, "c": 0.111}, "Zn": {"a": 0.092, "b": 0.152, "c": 0.142}, "As": {"a": 0.084, "b": 0.094, "c": 0.117}, "P": {"a": 0.085, "b": 0.112, "c": 0.091}}}, "structure": {"cell": {"a": 4.272, "b": 16.475, "c": 7.34}, "sites": [["Sr", "4a", 0, 0.0316, 0], ["Sr", "4a", 0, 0.2026, 0.3164], ["Zn", "4a", 0, 0.4063, 0.1376], ["As", "4a", 0, 0.1667, 0.7267], ["P", "4a", 0, 0.4394, 0.7967]], "relaxed_in": "r²SCAN+rVV10", "starting_structure": "a calculated one from the Open Quantum Materials Database"}, "ground_state": {"method": "r²SCAN+rVV10", "program": "dft", "energy_above_hull_meV_per_atom": 9, "magnetic_order": "none"}, "notes_on_the_results": {"notes": ["The zone's boundary is listed only where a wave doubles the cell. The softest mode there has 54% of its kinetic energy on Sr, 26% on As and 18% on Zn. Sr moves furthest.", "The spectrum has no gap wider than 6 cm⁻¹.", "The remaining notes are on the crystal's structure and ground state.", "Another structure of this formula, one from OQMD in space group Cmc2_1 too but with its atoms arranged differently, lies 9 meV per atom below the crystal.", "At its size, the gap in r²SCAN+rVV10 is typically 20 to 40% too narrow, by our tests, and can be under half the real one."]}, "run_times": {"this_property": ["r²SCAN+rVV10 single point, 81 runs: from 10 s (10 atoms, 128 k-points) to 56 s (20 atoms, 64 k-points) on 16 vCPUs, summing to 39 min.", "r²SCAN DFPT permittivity and Born charges with their ground state (10 atoms, 120 k-points, 540-point k-mesh for the density and further k-points of its own for the field's response): 72 s on 16 vCPUs (AMD EPYC).", "phonopy, phonon spectrum and thermal properties from given force constants (10 atoms): 2 s on 4 vCPUs (AMD EPYC).", "phonopy, phonon density of states from given force constants (10 atoms): 2 s on 4 vCPUs (AMD EPYC).", "phonopy, phonon dispersion from given force constants (10 atoms): 2 s on 4 vCPUs (AMD EPYC).", "Together these used 11 vCPU-hours."]}}